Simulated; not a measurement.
{"formula": "LaYAu2", "space_group": "P4/mmm", "property": "electric field gradients and quadrupole couplings", "method": {"name": "r²SCAN", "program": "dft", "known_error": "These runs use's own PAW data, which differ from the ground state's."}, "notes": ["The gradients are for atoms at rest. Vzz is the tensor's principal value of largest size. A coupling is the size of eQVzz/h, for the isotope's tabulated quadrupole moment Q (Stone, IAEA, INDC(NDS)-0833, 2021).", "Spin–orbit coupling is left out, which can move the gradients at and beside Au. In our tests it moved some heavy elements' by next to nothing, and Bi's in Bi₂Se₃ by over half."], "caution": "Some of these results are doubtful; see the notes after them.", "structure": {"cell": {"a": 5.217, "c": 3.665}, "sites": [["La", "1a", 0, 0, 0], ["Y", "1c", 0.5, 0.5, 0], ["Au", "2e", 0, 0.5, 0.5]], "relaxed_in": "r²SCAN", "starting_structure": "a calculated one from the Alexandria database"}, "values": {"sites": {"La": {"Vzz_1e21_V_per_m2": 5.73, "asymmetry": 0.0, "isotope": "139La", "quadrupole_coupling_size_MHz": 28.5, "highest_NQR_line_MHz": 6.11}, "Y": {"Vzz_1e21_V_per_m2": -2.44, "asymmetry": 0.0}, "Au": {"Vzz_1e21_V_per_m2": 13.3, "asymmetry": 0.96, "Vzz_axis": "at right angles to c", "isotope": "197Au", "quadrupole_coupling_size_MHz": 175, "highest_NQR_line_MHz": 100}}}, "ground_state": {"method": "r²SCAN", "program": "dft", "energy_above_hull_meV_per_atom": 75, "magnetic_order": "none"}, "notes_on_the_results": {"notes": ["By Löwdin's projections in the DFT code, Au's d orbitals hold 9.60 electrons, and dxy + dx²−y² − (dxz + dyz)/2 − dz² is +0.01, with z along the axis of Vzz. These counts move charge from anions to cations, so they compare only between sites with like neighbours, and to about 0.03 electron. A positive imbalance makes Vzz more positive, but uneven p orbitals, which aren't counted, often outweigh it.", "The gradient at Au is less sure than the known error says. Those of linear gold(I) were 11 to 38% too small, and those of square-planar gold(III) up to 1.9 mm/s off, most of all where the measured one is near zero.", "At La and Y, a coarser mesh of k-points may change the gradient by up to a quarter, or by 0.04 × 10²¹ V/m² where it is small.", "Where the asymmetry is near 1, Vzz's sign and axis say little.", "The remaining notes are on the crystal's structure and ground state.", "Another structure of this formula, one from OQMD in space group Amm2, lies 55 meV per atom below the crystal."]}, "run_times": {"this_property": ["r²SCAN single point with electric field gradients (4 atoms, 9,900 k-points): 70 s on 4 vCPUs (Intel Xeon).", "r²SCAN single point with electric field gradients on a coarser k-mesh as a check (4 atoms, 3,872 k-points): 56 s on 4 vCPUs (Intel Xeon).", "r²SCAN single point (4 atoms, 2,106 k-points): 38 s on 4 vCPUs (Intel Xeon).", "Together these used 11 vCPU-minutes."]}}